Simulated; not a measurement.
{"material": "amorphous Ge₂₈Sb₁₀Se₆₂", "family": "selector and phase-change alloys", "design": {"base": "Se", "second": "Sb", "second_percent": 10, "third": "Ge", "third_percent": 28, "fourth": null, "fourth_percent": 0}, "nominal_atomic_percent": {"Ge": 28.0, "Sb": 10.0, "Se": 62.0}, "method": "One cell of this glass, which learned potentials quenched from the melt and DFT then relaxed. One cell's values scatter about the glass's. The melts were cooled under a load, which was chosen to bring six trial glasses near their measured densities. So fast a quench leaves more disorder than a real glass has, and the composition may really crystallise or unmix. VASP then calculated the cells in r²SCAN+rVV10 at one k-point, without spin. A cell counts as relaxed if no force is over 0.15 eV/Å. A learned potential proposes how the ions follow a strain or a field, and directions in which it slides are pinned. That can leave one cell's modulus a fifth too high. The moduli are Voigt's averages, an upper bound. Neighbours are counted within 0.4 Å of the sum of their covalent radii but not across four-membered rings, and their means are over the atoms. The mean bond length averages each kind of bond's median. The formation energy is from the elements' crystals and molecules, whose runs had their own cutoff and k-meshes, with no correction. The electrons' responses are plain r²SCAN's. The spectrum is of independent electrons on a finer mesh, with the empty bands raised by HSE06's shift. Tauc's line is fitted where α is 100,000 to 400,000 per cm. The index is at 1550 nm, from that spectrum alone. The index leaves out the defects' absorption, below the Tauc gap or under 0.25 eV in r²SCAN. A nearly gapless cell's index can be a fifth from the others'.", "check_against_measurements": {"summary": "Against measurements on chalcogenide films and glasses, this method's mean error, and its root-mean-square error in a change, were: density 3% low and 4% (32 cases, and 1 with no value); Young's modulus 14% low and 20% (32 cases); index 7% high and 11% (18 cases); dielectric constant κ 4% high and 24% (8 cases, and 2 with no value); Tauc gap 22% low and 29% (27 cases). Over amorphous materials of all sorts, they were 1% high and 2% for 50 bond lengths, and 1% high and 13% for 53 coordination numbers. Between like materials the Tauc gap did no better than predicting no change. There were too few cases to judge dielectric constant κ. No formation energy or thermal conductivity was compared.", "properties": {"density": {"bar": "met", "least_change_taken_as_resolved": "10%"}, "Young's modulus": {"bar": "missed, with an error in a change of 20%, against a bar of 13% and 44% for predicting no change", "least_change_taken_as_resolved": "22%"}, "refractive index": {"bar": "missed, with an error in a change of 11%, against a bar of 3.5% and 22% for predicting no change", "least_change_taken_as_resolved": "13%"}, "mean bond length": {"bar": "missed, with an error in a change of 2.7% among films, against a bar of 2% and 22% for predicting no change", "least_change_taken_as_resolved": "4%"}, "mean coordination number": {"bar": "missed, with an error in a change of 13% (15% among films), against a bar of 10% and 69% for predicting no change", "least_change_taken_as_resolved": "17%"}}, "failed": {"Tauc gap, between like materials": "an error in a change of 29%, against a bar of 9% and 24% for predicting no change"}}, "atoms_in_the_cell": {"Ge": 28, "Sb": 10, "Se": 62}, "density_g_per_cm3": 4.522, "youngs_modulus_gpa": 19.182, "mean_coordination": 2.64, "mean_bond_length_angstrom": 2.447, "formation_energy_ev_per_atom": -0.207, "static_dielectric_constant": 14.788, "refractive_index": 2.714, "tauc_gap_ev": 1.684, "bulk_modulus_gpa": 15.405, "shear_modulus_gpa": 7.421, "electronic_dielectric_constant": 7.074, "hse06_gap_between_levels_at_gamma_ev": 1.703, "failures": [], "structure_from_the_learned_potential": {"cubic_cell_side_angstrom": 14.36, "positions_angstrom": {"Ge": [[6.057, 11.98, 13.348], [11.004, 0.197, 11.285], [7.264, 3.151, 8.699], [10.778, 0.967, 0.445], [4.427, 5.07, 0.119], [13.959, 6.481, 3.494], [13.17, 4.546, 6.431], [5.316, 1.655, 1.569], [11.858, 3.587, 12.748], [13.801, 7.906, 0.679], [8.241, 13.942, 1.205], [8.639, 3.352, 1.484], [2.827, 9.249, 7.124], [8.845, 9.421, 4.704], [4.702, 12.713, 6.724], [11.862, 10.753, 8.647], [9.226, 7.03, 12.846], [3.679, 1.286, 8.498], [12.194, 2.752, 9.685], [0.764, 10.279, 10.155], [1.105, 14.061, 0.904], [10.406, 12.416, 5.496], [6.809, 8.725, 12.091], [12.108, 8.673, 11.581], [12.667, 13.362, 3.249], [2.823, 7.825, 1.933], [1.606, 6.548, 6.324], [5.224, 2.089, 5.371]], "Sb": [[1.616, 1.25, 3.999], [6.875, 5.938, 5.238], [2.557, 13.28, 11.579], [12.756, 0.922, 6.365], [4.716, 3.124, 11.06], [1.73, 11.31, 3.103], [9.035, 8.934, 7.344], [5.745, 11.575, 10.068], [1.268, 5.296, 13.376], [8.414, 7.233, 1.943]], "Se": [[5.878, 1.075, 9.375], [7.054, 6.364, 12.178], [4.325, 13.553, 13.468], [7.58, 1.223, 2.801], [2.971, 9.729, 9.443], [3.331, 2.702, 6.647], [10.738, 6.81, 11.029], [5.308, 14.071, 4.872], [13.293, 5.654, 1.35], [7.278, 2.925, 6.184], [4.977, 9.86, 13.087], [7.644, 12.428, 11.651], [13.599, 2.847, 4.795], [10.072, 5.861, 0.315], [14.359, 1.51, 1.94], [11.028, 2.638, 2.018], [14.094, 11.574, 8.432], [12.175, 11.224, 4.575], [5.062, 7.047, 1.145], [14.24, 12.027, 1.232], [11.317, 3.65, 7.621], [12.188, 9.21, 13.935], [3.819, 7.081, 6.935], [1.049, 11.233, 12.29], [6.763, 12.223, 7.78], [10.496, 13.129, 1.332], [12.925, 0.532, 9.681], [8.767, 5.162, 3.551], [0.63, 8.726, 6.371], [8.772, 9.308, 13.322], [8.577, 6.367, 7.169], [2.357, 2.222, 10.192], [10.298, 8.716, 2.937], [12.5, 1.005, 13.221], [1.627, 5.496, 4.199], [2.414, 4.166, 1.014], [13.582, 4.07, 11.007], [0.575, 5.09, 7.892], [14.126, 8.133, 10.479], [6.902, 12.004, 1.212], [11.159, 10.753, 10.912], [12.244, 6.306, 5.129], [6.719, 8.449, 4.215], [1.433, 0.667, 13.131], [6.649, 9.159, 9.788], [10.174, 2.683, 10.962], [2.874, 13.463, 8.008], [3.626, 5.6, 12.206], [1.566, 7.889, 13.928], [5.387, 4.697, 9.165], [8.351, 11.787, 4.507], [14.059, 8.823, 2.872], [3.508, 10.22, 1.668], [4.647, 3.246, 3.389], [8.63, 1.017, 13.669], [11.627, 8.693, 7.543], [6.1, 3.455, 14.28], [10.65, 0.368, 4.891], [10.275, 12.362, 7.898], [2.94, 13.686, 2.449], [3.901, 10.746, 5.581], [0.247, 13.673, 5.177]]}}, "structure_relaxed_by_dft": {"cubic_cell_side_angstrom": 14.409, "positions_angstrom": {"Ge": [[6.112, 12.014, 13.504], [11.568, 0.177, 11.637], [7.497, 3.327, 8.564], [10.91, 1.359, 0.508], [4.377, 4.904, 0.169], [13.803, 5.686, 3.221], [13.321, 4.521, 6.553], [5.229, 1.479, 1.832], [11.6, 4.186, 12.595], [13.807, 7.66, 0.176], [8.392, 14.181, 1.17], [8.568, 3.546, 1.563], [2.73, 9.352, 7.042], [8.635, 9.578, 4.817], [4.591, 12.846, 6.861], [11.91, 10.849, 8.494], [9.45, 7.245, 13.116], [3.979, 1.467, 8.726], [12.172, 2.608, 9.715], [0.728, 10.336, 10.113], [1.087, 13.933, 1.041], [10.428, 12.547, 5.445], [6.883, 8.746, 12.346], [12.137, 8.764, 11.437], [12.715, 13.46, 3.268], [2.493, 7.363, 1.851], [1.651, 6.539, 6.237], [5.205, 2.176, 5.471]], "Sb": [[1.763, 0.937, 4.203], [6.767, 6.052, 5.287], [2.567, 13.285, 11.748], [12.794, 0.818, 6.492], [5.201, 3.55, 11.145], [1.315, 10.95, 3.121], [9.003, 9.025, 7.418], [5.597, 11.474, 10.236], [1.347, 5.23, 12.904], [8.348, 7.432, 2.014]], "Se": [[6.247, 1.187, 9.266], [7.251, 6.421, 12.716], [4.27, 13.451, 13.712], [7.656, 1.323, 2.838], [2.913, 9.746, 9.394], [3.415, 2.822, 6.862], [10.746, 6.839, 11.16], [5.318, 14.193, 5.033], [13.352, 5.32, 14.278], [7.339, 3.009, 6.057], [5.093, 9.849, 13.449], [7.561, 12.47, 11.699], [13.895, 2.717, 5.045], [10.311, 6.23, 0.627], [0.215, 1.434, 2.134], [10.956, 2.95, 2.195], [14.167, 11.628, 8.371], [12.111, 11.289, 4.439], [4.927, 6.726, 1.511], [14.121, 11.989, 1.168], [11.439, 3.466, 7.581], [12.383, 9.332, 13.723], [3.837, 7.244, 6.898], [0.943, 11.27, 12.278], [6.544, 11.957, 7.882], [10.698, 13.483, 1.288], [13.346, 0.586, 9.861], [8.666, 5.32, 3.585], [0.6, 8.701, 6.226], [8.92, 9.547, 13.329], [8.567, 6.482, 7.14], [2.841, 2.431, 10.552], [10.163, 8.879, 3.15], [12.66, 1.8, 13.431], [1.731, 5.405, 4.211], [2.192, 4.129, 0.683], [13.332, 4.299, 10.84], [0.697, 5.176, 7.968], [14.097, 8.194, 10.266], [7.102, 12.198, 1.25], [11.044, 10.732, 10.699], [12.469, 6.264, 5.263], [6.535, 8.568, 4.296], [1.407, 0.547, 13.352], [6.537, 9.047, 10.032], [10.115, 2.035, 10.693], [2.946, 13.741, 8.281], [4.143, 5.749, 12.305], [1.604, 7.77, 13.615], [5.678, 4.951, 9.069], [8.266, 11.974, 4.672], [13.816, 8.191, 2.474], [3.243, 9.764, 2.003], [4.586, 3.243, 3.46], [8.797, 1.184, 13.685], [11.606, 8.863, 7.254], [5.849, 3.099, 14.395], [10.756, 0.423, 4.807], [10.532, 12.679, 7.834], [2.813, 13.27, 2.609], [3.59, 11.063, 5.593], [0.181, 13.564, 5.326]]}}, "run_times": ["melt and quench on a learned NEP in LAMMPS, and an anneal on PET-MAD-S 1.6, 6 runs (100 atoms): 670 to 726 s each on 4 vCPUs (Intel Xeon).", "r²SCAN+rVV10 relaxation in VASP, 6 runs (100 atoms): 1,303 to 2,041 s each on 16 vCPUs (AMD EPYC).", "r²SCAN response to a field in VASP, 4 runs (100 atoms): 1,298 to 1,922 s each on 16 vCPUs (AMD EPYC, Intel Xeon).", "r²SCAN+rVV10 force constants in VASP, 4 runs (100 atoms): 630 to 994 s each on 16 vCPUs (AMD EPYC, Intel Xeon).", "r²SCAN+rVV10 elastic constants in VASP, 6 runs (100 atoms): 740 to 1,706 s each on 16 vCPUs (AMD EPYC, Intel Xeon).", "HSE06 levels in VASP, 4 runs (100 atoms): 155 to 251 s each on 16 vCPUs (AMD EPYC, Intel Xeon).", "r²SCAN optical spectrum in VASP, 4 runs (100 atoms): 351 to 763 s each on 16 vCPUs (AMD EPYC, Intel Xeon)."]}